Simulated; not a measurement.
{"formula": "Zn2SeS", "space_group": "P3m1", "property": "piezoelectric response", "method": {"name": "r²SCAN, from the Berry phases and stresses of strained cells, the Born charges and the vibrations at Γ, at 0 K", "program": "dft", "known_error": "In our tests of r²SCAN on three crystals like wurtzite, d₃₃ was 2 to 20% from the measured one, and a soft crystal's coefficients, or those whose electrons' and atoms' parts largely cancel, can be much further off."}, "notes": ["The coefficients are the independent ones of one domain, in Voigt's notation, with x along a and y in the plane of a and b. e is for a held strain, and d for a free crystal.", "The remaining notes are on the crystal's structure and ground state.", "The gap in r²SCAN is typically 20 to 30% too narrow, by our tests."], "caution": "Some of these results are doubtful; see the notes after them.", "structure": {"cell": {"a": 3.903, "c": 6.411}, "sites": [["Zn", "1a", 0, 0, 0], ["Zn", "1b", "1/3", "2/3", 0.4775], ["Se", "1a", 0, 0, 0.6166], ["S", "1b", "1/3", "2/3", 0.1136]], "relaxed_in": "r²SCAN", "starting_structure": "a calculated one from the Open Quantum Materials Database"}, "values": {"largest_longitudinal_e_C_per_m2": 0.12, "largest_longitudinal_d_pC_per_N": 2.0, "largest_shear_d_pC_per_N": 3.5, "size_of_hydrostatic_d_pC_per_N": 0.4, "largest_longitudinal_g_mV_m_per_N": 25.1, "largest_thickness_coupling_k2_percent": 0.2, "largest_shear_thickness_coupling_k2_percent": 0.4, "largest_clamped_film_e31f_C_per_m2": 0.12, "largest_harvesting_figure_GPa": 0.2, "e_C_per_m2": {"e15": 0.07, "e22": -0.07, "e31": 0.09, "e33": -0.11}, "d_pC_per_N": {"d15": 2.6, "d22": -1.2, "d31": 0.8, "d33": -1.2}, "elastic_constants_GPa": {"C11": 116, "C12": 53.1, "C13": 40.5, "C33": 139, "C44": 26.7, "C14": -0.8}}, "ground_state": {"method": "r²SCAN", "program": "dft", "energy_above_hull_meV_per_atom": 16, "magnetic_order": "none"}, "notes_on_the_results": {"notes": ["The longitudinal e is largest in size along (x, y, z) = (0.00, −0.92, 0.39), at +0.12 C/m². Of that, −0.31 comes from the electrons with the atoms held, and +0.43 from the atoms' shifts, to which the vibration at 215 cm⁻¹ (52% Zn and 48% Se, by kinetic energy) gives +0.44.", "A plate's most nearly longitudinal thickness vibration has a coupling k² of up to 0.2%, with the plate's normal along (x, y, z) = (0.00, −0.91, 0.41). Along it, the static permittivity with the cell held is 8.8, and the stiffness against stretching is 109 GPa. A shear thickness vibration's k² is up to 0.4%, with the normal along (x, y, z) = (0.00, −0.57, 0.82). Its motion is along (x, y, z) = (0.00, 0.89, 0.45), with an e of 0.11 C/m² in size and a stiffness at zero field of 39.5 GPa. The static permittivity along that normal is 9.1.", "In a film that its substrate holds in the plane, the transverse coefficient e₃₁,f, which is the charge on its faces for a stretch in the plane, is up to 0.12 C/m² in size, with the film's normal along (x, y, z) = (0.65, 0.65, 0.39). With that normal, e₃₁,f is −0.12 C/m² for a stretch along (x, y, z) = (−0.09, −0.45, 0.89), against −0.06 for one across that. Of the −0.12, +0.62 comes from the electrons with the atoms held, and −0.74 from the atoms' shifts, to which the vibration at 215 cm⁻¹ (52% Zn and 48% Se, by kinetic energy) gives −0.38. The harvesting figure e₃₁,f²/ε is up to 0.2 GPa, with the normal along (x, y, z) = (0.65, 0.65, 0.39), where the film's relative permittivity is 8.8.", "In size, the largest longitudinal d is 2.0 pC/N, along (x, y, z) = (0.00, −0.92, 0.39). The largest voltage coefficient g of a plate with electrodes on its faces, which is d over the free crystal's permittivity, both along its normal, is 25.1 mV m/N, along (x, y, z) = (0.00, −0.92, 0.39). The largest shear coefficient of any cut is 3.5 pC/N in size, with the field along a, and the shear in a plane that contains the field. The hydrostatic coefficient, which is the polarisation that an equal pressure on all sides gives, is 0.4 pC/N in size. For a field along the polar axis, in whichever sense gives the larger result, the least of the three principal strain coefficients is −0.8 pC/N. That is no further from zero than its error of 0.8 pC/N, so its sign isn't settled.", "The electrons' and the atoms' parts largely cancel, so e and the figures that follow from it are rough.", "The remaining notes are on the crystal's structure and ground state.", "Another structure of this formula, one from the Materials Project in space group P-4m2, lies 6 meV per atom below the crystal."]}, "run_times": {"this_property": ["r²SCAN DFPT Γ-point phonons, permittivity and Born charges with their ground state (4 atoms, 240 k-points, 240-point k-mesh for the density and further k-points of its own for the field's response): 36 s on 4 vCPUs (AMD EPYC).", "r²SCAN single point with Berry-phase polarisation, 5 runs (4 atoms, 196 k-points): 7 to 12 s each on 4 vCPUs (AMD EPYC), summing to 52 s.", "Together these used 5.9 vCPU-minutes."]}}